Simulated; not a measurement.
{"formula": "CH3O3PSn", "space_group": "P2_1/c", "property": "band gap", "method": {"name": "HSE06, without phonons or spin–orbit coupling, but for the values that name the coupling", "program": "dft"}, "notes": ["The change that spin–orbit coupling makes to the gap is from HSE06 made self-consistent with it.", "Coordinates of k are in the reciprocal axes of the conventional cell."], "values": {"band_gap_eV": 4.9, "gap_type": "direct", "valence_top_at": "zone-boundary point k = (0.5, 0, 0)", "conduction_bottom_at": "zone-boundary point k = (0.5, 0, 0)", "least_direct_gap_eV": 4.9, "band_gap_with_spin_orbit_eV": 4.88, "least_direct_gap_with_spin_orbit_eV": 4.88}, "structure": {"cell": {"a": 4.56, "b": 15.077, "c": 6.539, "beta": 100.24}, "sites": [["Sn", "4e", 0.0681, 0.1617, 0.2743], ["H", "4e", 0.2978, 0.5372, 0.6154], ["H", "4e", 0.366, 0.0276, 0.7013], ["H", "4e", 0.3891, 0.1047, 0.9106], ["C", "4e", 0.4882, 0.5738, 0.6996], ["P", "4e", 0.3633, 0.6581, 0.8548], ["O", "4e", 0.151, 0.7176, 0.7063], ["O", "4e", 0.2125, 0.6123, 0.0179], ["O", "4e", 0.3613, 0.212, 0.5409]], "relaxed_in": "r²SCAN+rVV10", "starting_structure": "a measured one from the Crystallography Open Database"}, "ground_state": {"method": "r²SCAN+rVV10", "program": "dft", "energy_above_hull_meV_per_atom": 0, "band_gap_eV": 4.13, "band_gap_with_spin_orbit_eV": 4.11, "magnetic_order": "none"}, "notes_on_the_results": {"on_the_method": {"known_error": "In our tests on crystals other than halides to which it gave 4 to 6 eV, HSE06 missed 14 measured band gaps by 0.4 eV on average, nearly always too narrow, and 28 edges of absorption by as much, either way."}}, "run_times": {"this_property": ["HSE06 single point with band energies, 2 runs (36 atoms): 19 s (10 k-points, bands at 1 k-point) and 68 s (12 k-points, bands at 7 k-points) on 16 vCPUs.", "HSE06+SOC single point with band energies (36 atoms, 10 k-points, bands at 1 k-point): 87 s on 32 vCPUs (AMD EPYC).", "Together these used 70 vCPU-minutes."]}}